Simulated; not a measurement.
{"material": "Im-3m Na(100) on Pm-3m ZrRh₃(100)", "family": "joints between two conductors", "design": {"substrate": "ZrRh3", "film": "Na", "fit": 1}, "method": "One abrupt interface between two stoichiometric slabs in vacuum, at 0 K, with the film strained to the substrate. Indices are on the axes of each space group's standard setting. Each crystal was relaxed beforehand in r²SCAN+rVV10 in VASP. The learned potential PET-MAD ranked its faces and endings, and with D3 chose the arrangement, and but for magnetic metals and some other magnets set the film's thinning and inner displacements and each slab's far face, which DFT holds as they are. r²SCAN+rVV10 in our DFT code (PAW, 480 eV, dipole correction) relaxed up to 6 Å on each side of the interface, and the same atoms of each slab alone, for up to three pairs of endings. The values are those of the pair with the highest work of separation less the cost of its two cuts, which is the potential's less what the bare slabs gain in DFT.", "check_against_measurements": {"summary": "The works were compared with published values for 30 pairs. The 6 pairs of solid elements, whose values rest on estimated surface energies, were 0.27 J/m² off (root mean square), but the 24 of a metal on a carbide, nitride or boride, mostly measured as liquid drops and then raised by 28% (the median by which the solid metals' calculated surface energies exceed their liquids' measured surface tensions), were 1.3 J/m² too high on average, and their differences hardly beat predicting none (1.15 against 1.26 J/m²). The work functions of 41 faces, nearly all of elements, were 0.31 eV off, and 0.11 eV too low on average. Works between other compounds, and the distance, are unchecked. About a fifth of the library was added after this comparison: most of its magnets, ordered alloys and semimetals, every crystal of over 24 atoms, and those with Pr, Nd or a noble gas.", "properties": {"work of separation": {"bar": "missed, with an error in a change of 1.18 J/m², against a bar of 0.45 and 1.44 for predicting no change", "least_change_taken_as_resolved": "1.45 J/m²"}, "contact potential": {"bar": "missed, with an error in a change of 0.41 eV, against a bar of 0.30 and 0.82 for predicting no change", "least_change_taken_as_resolved": "0.45 eV"}}}, "warnings": ["Nothing tests how far the two crystals would react in time, or whether this interface could be grown. Other faces, endings or oxygen contents can give very different values."], "caution": "Some of these results are doubtful; see the notes after them.", "substrate": {"formula": "ZrRh3", "space_group": "Pm-3m", "lattice_lengths_A": [3.922, 3.922, 3.922], "face": "(100)", "cells_in_the_ending": 1, "outer_planes_before_relaxing": "Rh₂, ZrRh at 2.0 Å", "on_the_relaxed_bare_face": "each element's outermost atom lies at a depth of 0.0 Å for Rh and 1.8 Å for Zr", "bare_work_function_eV": 4.77}, "film": {"formula": "Na", "space_group": "Im-3m", "lattice_lengths_A": [4.183, 4.183, 4.183], "face": "(100)", "cells_in_the_ending": 1, "outer_planes_before_relaxing": "Na, Na at 2.1 Å", "note": "The lattice lengths are the unstrained crystal's, and the bare levels the strained film's.", "bare_work_function_eV": 2.65}, "fit": "8 cells of Na(100) on 9 of ZrRh₃(100), with [011] along [010], in 138.4 Å² and 156 atoms; the film is strained by −0.6% and −0.6% in the plane and +1.3% along its normal", "values": {"work_of_separation_J_per_m2": 1.51, "shortest_distance_across_A": 2.77, "contact_potential_eV": -2.12}, "standard_errors": {}, "definitions": {"work_of_separation_J_per_m2": "The energy to part the interface into two relaxed slabs, with the film still strained.", "shortest_distance_across_A": "The shortest distance between an atom of the substrate and one of the film.", "contact_potential_eV": "The film's work function less the substrate's, on the bare faces that join."}, "search": ["the learned potential PET-MAD, with D3's dispersion, relaxed 32 placings of 2 pairs of endings, and has a work of separation of 1.69 J/m² for this one", "ZrRh₃ ends, before relaxing and in one cell of its face, in Rh₂, ZrRh at 2.0 Å"], "other_endings": ["in the same DFT with ZrRh₃ ending in ZrRh, Rh₂ at 2.0 Å, which ranks 0.33 J/m² behind: contact potential −1.88 eV and work of separation 1.21 J/m², with a bare work function of 4.53 eV for ZrRh₃ and Na–Rh nearest across (its joined cell's furthest atom, of Na, moved 2.74 Å; less sure, for a rearranged joined cell and a slab that may have changed form)"], "bonding": "shortest distance across 2.77 Å (Na–Rh, the film's atom first); contacts within 1.17 times their covalent radii and 0.7 Å of both atoms' shortest: Na–Rh 34.7 per nm² at 2.77–3.16 Å", "structure": {"cell_A": [[11.766, 0.0, 0.0], [0.0, 11.766, 0.0], [0.0, 0.0, 35.84]], "symbols": "Zr Rh Rh Rh Zr Rh Rh Rh Zr Rh Rh Rh Zr Rh Rh Rh Zr Rh Rh Rh Zr Rh Rh Rh Zr Rh Rh Rh Zr Rh Rh Rh Zr Rh Rh Rh Zr Rh Rh Rh Zr Rh Rh Rh Zr Rh Rh Rh Zr Rh Rh Rh Zr Rh Rh Rh Zr Rh Rh Rh Zr Rh Rh Rh Zr Rh Rh Rh Zr Rh Rh Rh Zr Rh Rh Rh Zr Rh Rh Rh Zr Rh Rh Rh Zr Rh Rh Rh Zr Rh Rh Rh Zr Rh Rh Rh Zr Rh Rh Rh Zr Rh Rh Rh Zr Rh Rh Rh Na Na Na Na Na Na Na Na Na Na Na Na Na Na Na Na Na Na Na Na Na Na Na Na Na Na Na Na Na Na Na Na Na Na Na Na Na Na Na Na Na Na Na Na Na Na Na Na", "substrate_atoms": 108, "positions_from_the_learned_potential_A": [[0.0, 11.76, 7.1], [1.96, 1.96, 7.03], [11.76, 1.96, 8.94], [1.96, 11.77, 8.94], [11.76, 0.0, 10.93], [1.96, 1.96, 10.91], [11.76, 1.96, 12.85], [1.96, 11.76, 12.85], [11.76, 11.76, 14.79], [1.96, 1.96, 14.78], [0.05, 1.96, 16.64], [1.96, 0.05, 16.65], [0.0, 3.92, 7.1], [1.96, 5.88, 7.03], [11.76, 5.88, 8.94], [1.96, 3.92, 8.94], [11.76, 3.92, 10.93], [1.96, 5.88, 10.91], [0.0, 5.89, 12.86], [1.96, 3.93, 12.85], [11.76, 3.93, 14.79], [1.96, 5.89, 14.84], [11.75, 5.85, 16.68], [1.96, 3.88, 16.64], [0.0, 7.84, 7.1], [1.96, 9.8, 7.03], [11.76, 9.8, 8.94], [1.96, 7.84, 8.94], [11.76, 7.84, 10.93], [1.96, 9.81, 10.91], [0.0, 9.8, 12.86], [1.96, 7.84, 12.87], [0.01, 7.84, 14.84], [1.96, 9.8, 14.84], [11.75, 9.84, 16.68], [1.96, 7.84, 16.74], [3.92, 11.76, 7.1], [5.88, 1.96, 7.03], [3.92, 1.96, 8.94], [5.88, 11.77, 8.94], [3.92, 0.0, 10.93], [5.88, 1.96, 10.91], [3.93, 1.96, 12.85], [5.89, 0.0, 12.86], [3.92, 11.76, 14.79], [5.89, 1.96, 14.84], [3.88, 1.97, 16.64], [5.85, 11.75, 16.68], [3.92, 3.92, 7.1], [5.88, 5.88, 7.03], [3.92, 5.88, 8.94], [5.88, 3.92, 8.94], [3.92, 3.92, 10.93], [5.88, 5.88, 10.91], [3.92, 5.89, 12.86], [5.89, 3.92, 12.86], [3.92, 3.92, 14.79], [5.88, 5.89, 14.81], [3.95, 5.85, 16.68], [5.85, 3.94, 16.68], [3.92, 7.84, 7.1], [5.88, 9.8, 7.03], [3.92, 9.8, 8.94], [5.88, 7.84, 8.94], [3.92, 7.84, 10.93], [5.88, 9.81, 10.91], [3.92, 9.8, 12.86], [5.88, 7.84, 12.86], [3.91, 7.85, 14.84], [5.88, 9.81, 14.81], [3.94, 9.84, 16.68], [5.92, 7.84, 16.65], [7.84, 11.76, 7.1], [9.8, 1.96, 7.03], [7.84, 1.96, 8.94], [9.8, 11.77, 8.94], [7.84, 0.0, 10.93], [9.8, 1.96, 10.91], [7.84, 1.96, 12.87], [9.8, 0.0, 12.86], [7.84, 0.01, 14.85], [9.8, 1.96, 14.84], [7.85, 1.96, 16.74], [9.84, 11.75, 16.68], [7.84, 3.92, 7.1], [9.8, 5.88, 7.03], [7.84, 5.88, 8.94], [9.8, 3.92, 8.94], [7.84, 3.92, 10.93], [9.8, 5.88, 10.91], [7.84, 5.88, 12.86], [9.8, 3.92, 12.86], [7.84, 3.91, 14.84], [9.8, 5.88, 14.81], [7.85, 5.93, 16.65], [9.84, 3.94, 16.68], [7.84, 7.84, 7.1], [9.8, 9.8, 7.03], [7.84, 9.8, 8.94], [9.8, 7.84, 8.94], [7.84, 7.84, 10.93], [9.8, 9.81, 10.91], [7.84, 9.81, 12.86], [9.81, 7.84, 12.86], [7.84, 7.85, 14.77], [9.8, 9.8, 14.81], [7.85, 9.77, 16.65], [9.77, 7.84, 16.65], [10.78, 4.89, 28.81], [10.78, 7.83, 26.68], [10.79, 4.9, 24.57], [10.51, 7.84, 22.3], [10.74, 4.95, 19.45], [11.52, 7.85, 18.77], [4.9, 4.89, 28.81], [4.9, 7.83, 26.68], [4.91, 4.9, 24.57], [5.19, 7.84, 22.3], [4.94, 4.95, 19.46], [4.16, 7.85, 18.78], [7.84, 1.95, 28.81], [7.84, 4.89, 26.68], [7.85, 1.96, 24.57], [7.86, 5.18, 22.3], [7.84, 1.97, 21.32], [7.84, 4.19, 18.78], [10.78, 10.77, 28.81], [10.78, 1.95, 26.68], [10.79, 10.78, 24.57], [11.07, 1.95, 22.34], [10.73, 10.73, 19.46], [10.19, 1.96, 18.87], [1.96, 1.95, 28.81], [1.96, 4.89, 26.68], [1.97, 1.96, 24.57], [1.96, 4.61, 22.34], [1.97, 1.96, 19.07], [1.96, 5.5, 18.87], [4.9, 10.77, 28.81], [4.9, 1.95, 26.68], [4.91, 10.78, 24.57], [4.62, 1.95, 22.34], [4.97, 10.73, 19.45], [5.51, 1.96, 18.87], [7.84, 7.83, 28.81], [7.84, 10.77, 26.68], [7.85, 7.84, 24.57], [7.85, 10.51, 22.3], [7.84, 7.85, 18.99], [7.85, 11.52, 18.78], [1.96, 7.83, 28.81], [1.96, 10.77, 26.68], [1.97, 7.84, 24.57], [1.97, 11.06, 22.34], [1.96, 7.84, 21.32], [1.96, 10.19, 18.87]], "relaxed_positions_A": [[0.0, 11.76, 7.1], [1.96, 1.96, 7.03], [11.76, 1.96, 8.94], [1.96, 11.77, 8.94], [11.76, 0.0, 10.93], [1.96, 1.96, 10.91], [11.76, 1.96, 12.86], [1.96, 11.76, 12.86], [11.76, 11.76, 14.8], [1.96, 1.96, 14.76], [0.04, 1.96, 16.67], [1.96, 0.04, 16.67], [0.0, 3.92, 7.1], [1.96, 5.88, 7.03], [11.76, 5.88, 8.94], [1.96, 3.92, 8.94], [11.76, 3.92, 10.93], [1.96, 5.88, 10.91], [0.0, 5.89, 12.87], [1.96, 3.93, 12.86], [11.76, 3.92, 14.8], [1.96, 5.89, 14.84], [11.74, 5.86, 16.71], [1.96, 3.88, 16.67], [0.0, 7.84, 7.1], [1.96, 9.8, 7.03], [11.76, 9.8, 8.94], [1.96, 7.84, 8.94], [11.76, 7.84, 10.93], [1.96, 9.81, 10.91], [0.0, 9.8, 12.87], [1.96, 7.84, 12.88], [0.01, 7.84, 14.86], [1.96, 9.8, 14.84], [11.75, 9.83, 16.71], [1.96, 7.84, 16.76], [3.92, 11.76, 7.1], [5.88, 1.96, 7.03], [3.92, 1.96, 8.94], [5.88, 11.77, 8.94], [3.92, 0.0, 10.93], [5.88, 1.96, 10.91], [3.93, 1.96, 12.86], [5.89, 0.0, 12.87], [3.92, 11.76, 14.8], [5.88, 1.96, 14.84], [3.88, 1.96, 16.67], [5.85, 11.75, 16.71], [3.92, 3.92, 7.1], [5.88, 5.88, 7.03], [3.92, 5.88, 8.94], [5.88, 3.92, 8.94], [3.92, 3.92, 10.93], [5.88, 5.88, 10.91], [3.92, 5.89, 12.87], [5.89, 3.92, 12.87], [3.92, 3.92, 14.8], [5.89, 5.89, 14.8], [3.94, 5.85, 16.71], [5.85, 3.94, 16.71], [3.92, 7.84, 7.1], [5.88, 9.8, 7.03], [3.92, 9.8, 8.94], [5.88, 7.84, 8.94], [3.92, 7.84, 10.93], [5.88, 9.81, 10.91], [3.92, 9.8, 12.87], [5.87, 7.84, 12.87], [3.91, 7.84, 14.86], [5.89, 9.8, 14.8], [3.94, 9.83, 16.71], [5.92, 7.84, 16.68], [7.84, 11.76, 7.1], [9.8, 1.96, 7.03], [7.84, 1.96, 8.94], [9.8, 11.77, 8.94], [7.84, 0.0, 10.93], [9.8, 1.96, 10.91], [7.84, 1.96, 12.88], [9.8, 0.0, 12.87], [7.84, 0.01, 14.86], [9.8, 1.96, 14.84], [7.84, 1.96, 16.76], [9.83, 11.75, 16.71], [7.84, 3.92, 7.1], [9.8, 5.88, 7.03], [7.84, 5.88, 8.94], [9.8, 3.92, 8.94], [7.84, 3.92, 10.93], [9.8, 5.88, 10.91], [7.84, 5.88, 12.87], [9.8, 3.92, 12.87], [7.84, 3.91, 14.86], [9.8, 5.89, 14.8], [7.84, 5.92, 16.68], [9.83, 3.94, 16.71], [7.84, 7.84, 7.1], [9.8, 9.8, 7.03], [7.84, 9.8, 8.94], [9.8, 7.84, 8.94], [7.84, 7.84, 10.93], [9.8, 9.81, 10.91], [7.84, 9.81, 12.87], [9.81, 7.84, 12.87], [7.84, 7.84, 14.79], [9.8, 9.8, 14.8], [7.84, 9.77, 16.68], [9.77, 7.84, 16.68], [10.78, 4.89, 29.01], [10.78, 7.83, 26.88], [10.79, 4.9, 24.77], [10.45, 7.84, 22.28], [10.71, 4.98, 19.5], [11.55, 7.84, 18.81], [4.9, 4.89, 29.01], [4.9, 7.83, 26.88], [4.91, 4.9, 24.77], [5.24, 7.84, 22.27], [4.97, 4.97, 19.51], [4.14, 7.84, 18.81], [7.84, 1.95, 29.01], [7.84, 4.89, 26.88], [7.85, 1.96, 24.77], [7.85, 5.24, 22.28], [7.85, 1.96, 21.42], [7.84, 4.14, 18.81], [10.78, 10.77, 29.01], [10.78, 1.95, 26.88], [10.79, 10.78, 24.77], [11.12, 1.95, 22.3], [10.71, 10.71, 19.5], [10.16, 1.96, 18.9], [1.96, 1.95, 29.01], [1.96, 4.89, 26.88], [1.96, 1.96, 24.77], [1.96, 4.56, 22.3], [1.96, 1.96, 19.1], [1.96, 5.52, 18.89], [4.9, 10.77, 29.01], [4.9, 1.95, 26.88], [4.91, 10.78, 24.77], [4.57, 1.95, 22.3], [4.99, 10.7, 19.5], [5.52, 1.96, 18.9], [7.84, 7.83, 29.01], [7.84, 10.77, 26.88], [7.85, 7.84, 24.77], [7.85, 10.45, 22.28], [7.84, 7.84, 19.04], [7.85, 11.55, 18.81], [1.96, 7.83, 29.01], [1.96, 10.77, 26.88], [1.96, 7.84, 24.77], [1.97, 11.11, 22.31], [1.96, 7.84, 21.42], [1.96, 10.17, 18.9]], "largest_force_eV_per_A": 0.023}, "notes_on_the_results": {"warnings": ["The joined cell has rearranged, moving an atom of Na in Na by 1.5 Å, and another search could end elsewhere.", "In the joined cell, through much of the slab of Na, some distances between neighbours have changed by about 0.4 Å beyond any strain, so it may no longer have the structure that is named."]}, "run_times": ["structure search with the learned potential PET-MAD and D3 (156 atoms): 203 s on 16 vCPUs (Intel Xeon).", "r²SCAN+rVV10 relaxation of a slab in our DFT code, 5 runs (48 to 156 atoms): 85 to 678 s each on 16 vCPUs (AMD EPYC, Intel Xeon).", "r²SCAN+rVV10 single point of a slab in our DFT code, 2 runs (156 atoms): 240 to 255 s each on 60 vCPUs (AMD EPYC).", "r²SCAN+rVV10 single point of a slab in our DFT code, 3 runs (48 to 108 atoms): 65 to 115 s each on 16 vCPUs (AMD EPYC)."]}